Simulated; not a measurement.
{"formula": "Fr2LiEuCl6", "space_group": "Fm-3m", "property": "band gap", "method": {"name": "HSE06, without phonons or spin–orbit coupling", "program": "dft", "known_error": "We have no test on trivalent europium, whose empty 4f level may set the gap, and in our tests on three chalcogenides of divalent europium, whose gaps start from 4f levels, HSE06 was 1 to 1.5 eV narrower than the measured gap."}, "notes": ["The least direct gap is taken within one spin.", "Spin–orbit coupling, which is left out, splits a partly filled f shell, and may change this gap markedly.", "The remaining notes are on the crystal's structure and ground state.", "Nearly all the compounds of Fr from which the hull is built are copies of like elements' compounds, so a missing competing phase is likelier than usual.", "r²SCAN puts Eu's filled 4f levels too high, which narrows the gap of a compound of divalent Eu or closes it, and its volume can be 5% too small. It also binds trivalent Eu too weakly, by about 0.6 eV for each Eu atom beyond its usual error, in our test against measurement.", "r²SCAN+rVV10 can choose the wrong magnetic order, or give one to a crystal that really has none."], "caution": "The crystal's structure or ground state is in some doubt; see the notes after the results.", "structure": {"cell": {"a": 10.534}, "sites": [["Fr", "8c", 0.25, 0.25, 0.25], ["Li", "4a", 0, 0, 0], ["Eu", "4b", 0.5, 0.5, 0.5], ["Cl", "24e", 0.2454, 0, 0]], "relaxed_in": "r²SCAN+rVV10", "starting_structure": "a guess, made by putting other elements into another crystal's structure, with its cell estimated from like compounds, by learned potentials and a fit to DFT's volumes"}, "values": {"band_gap_eV": 2.3, "gap_type": "indirect", "valence_top_at": "Γ", "conduction_bottom_at": "L", "least_direct_gap_eV": 2.36, "least_direct_gap_at": "X", "band_gap_with_spin_orbit_eV": null}, "ground_state": {"method": "r²SCAN+rVV10", "program": "dft", "energy_above_hull_meV_per_atom": 0, "band_gap_eV": 0.31, "band_gap_with_spin_orbit_eV": 0.29, "magnetic_order": "ferromagnetic", "kind_of_order_is_decided_in_this_method": false}, "notes_on_the_results": {"notes": ["Both edges belong to the majority spin.", "HSE06 with spin–orbit coupling isn't set up here for magnets. The change that the coupling makes in r²SCAN+rVV10 would leave a gap of 2.28 eV, but what it does to this partly filled shell there needn't hold in HSE06.", "The remaining notes are on the crystal's structure and ground state.", "Its Eu has a moment of about 6 μB, which marks it as trivalent, or nearly so. The real trivalent ion has no moment in its ground state, since its orbital moment, which is left out here, cancels its spin. r²SCAN+rVV10 also puts its one empty majority-spin 4f level at or just above the Fermi level, which closes any real gap or makes it far too narrow.", "The magnetic order is undecided, since the lowest states are too close to rank with confidence. The spins lie 7.4 Å or more apart and hardly couple, so they would be paramagnetic at all but the lowest temperatures.", "A distortion to a lower symmetry strains the crystal by up to 0.8%, which is averaged out in the structure that is given."]}, "run_times": {"this_property": ["HSE06 single point with band energies (10 atoms, 3×3×3 k-mesh, bands at 3 k-points, spin-polarised): 17 s on 16 vCPUs (AMD EPYC)."]}}